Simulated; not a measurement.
{"formula": "ZnCr2O4", "space_group": "Fd-3m", "property": "relaxed structure and ground state", "method": {"name": "PBE0", "program": "dft", "in_general": "The crystal is relaxed with density functional theory in a plane-wave PAW code, using PBE0, a hybrid functional with a quarter of exact exchange, with spin. DFT starts from a learned potential's guess (PET-MAD or PET-OMat) where that lies near the starting structure, and from the starting structure too where the guess goes far. A few collinear magnetic orders are tried wherever a moment survives, and the relaxation keeps the starting symmetry unless such an order lowers it. All this is at 0 K, for perfectly ordered crystals, without zero-point energy, spin–orbit coupling, a Hubbard U or long-range dispersion forces. Here r²SCAN relaxes each crystal first and searches its magnetic orders. PBE0 then relaxes it again on a coarser k-mesh, and its energy is corrected to the usual mesh by the change that r²SCAN shows between the two. In HSE06, where we tested it, that leaves an error of about 2 meV per atom in an insulator, and up to 20 in a metal. Where both functionals give a crystal no moments and a gap of over 0.15 eV, and r²SCAN shows that the coarser mesh displaces its structure, that is corrected in the same way."}, "values": {"volume_Å3_per_atom": 10.28, "density_g_per_cm3": 5.38, "formation_energy_eV_per_atom": -2.218, "band_gap_eV": 5.37, "least_direct_gap_eV": 5.37, "magnetic_order": "antiferromagnetic", "net_spin_moment_μB_per_formula_unit": 0.0, "largest_atomic_spin_moment_μB": 2.45}, "structure": {"origin_choice": 2, "cell": {"a": 8.319}, "sites": [["Zn", "8a", 0.125, 0.125, 0.125], ["Cr", "16d", 0.5, 0.5, 0.5], ["O", "32e", 0.2618, 0.2618, 0.2618]], "relaxed_in": "PBE0", "starting_structure": "a measured one from the Crystallography Open Database", "before_relaxation": {"space_group": "Fd-3m", "origin_choice": 2, "cell": {"a": 8.329}, "sites": [["Zn", "8a", 0.125, 0.125, 0.125], ["Cr", "16d", 0.5, 0.5, 0.5], ["O", "32e", 0.2666, 0.2666, 0.2666]]}}, "measured": ["Measured at 298 K: a = 8.329 Å (Levy, American Mineralogist, 2005; COD 9003703). The relaxed volume is 0.4% smaller. In the measured cell, the relaxed fractional coordinates put every atom within 0.07 Å of its measured place."], "notes_on_the_results": {"notes": ["Relaxed ZnCr₂O₄: space group Fd-3m, 14 atoms in the primitive cell, 10.28 Å³ per atom, 5.38 g/cm³", "Neighbours: Zn has 4 O at 1.97 Å [ZnO₄ tetrahedron]. Cr has 6 O at 1.99 Å [CrO₆ octahedron, angles 84 to 96°]. O has 1 Zn at 1.97 Å and 3 Cr at 1.99 Å. The shortest Cr–Cr distance is 2.94 Å, Zn–Cr 3.45 Å and Zn–Zn 3.60 Å.", "Formation energy: −2.218 eV per atom, from hcp Zn (space group P6_3/mmc), antiferromagnetic bcc Cr (space group Im-3m) and O₂ molecules.", "Magnetism: antiferromagnetic, with no net moment. Spins are opposed in 2/3 of the Cr–Cr pairs at 2.94 Å. The spins form (210) layers 0.9 Å apart, two up and two down. The moments within atomic spheres, whose radii are about 0.4 of each atom's shortest bond and so grow with it, are Cr ±2.45 μB. r²SCAN searched the magnetic orders from six collinear starts, and its best with opposed spins was then relaxed in PBE0, as were parallel spins. In PBE0 it lies 29 meV per Cr below them. In r²SCAN itself, the best order with opposed spins lies 38 meV per Cr below parallel spins.", "This order strains the crystal by up to 0.3%, which is averaged out in the structure above.", "r²SCAN had relaxed the crystal to 10.27 Å³ per atom.", "Band gap (PBE0): 5.37 eV, direct. That is in the zone of the magnetic cell, which is twice as large as the crystal's primitive cell and folds its bands. On this structure r²SCAN's gap is 2.63 eV, and direct."]}, "run_times": {"this_calculation": ["r²SCAN single point, 11 runs: from 2 s (14 atoms, 4×4×4 k-mesh, light settings) to 41 s (14 atoms, 7×7×7 k-mesh, spin-polarised) on 4 vCPUs (Intel Xeon), summing to 3.2 min.", "r²SCAN single point, 2 runs (28 atoms, 150 k-points, spin-polarised): 36 to 37 s each on 16 vCPUs (Intel Xeon).", "r²SCAN relaxation (14 atoms, 4×4×4 k-mesh, spin-polarised, 5 steps): 27 s on 4 vCPUs (Intel Xeon).", "r²SCAN relaxation, 2 runs (28 atoms, 36 k-points, spin-polarised, 5 steps): 2.2 to 2.4 min each on 16 vCPUs (Intel Xeon).", "PBE0 single point, 5 runs (spin-polarised): from 38 s (14 atoms, 4×4×4 k-mesh) to 7.6 min (28 atoms, 32 k-points) on 16 vCPUs (Intel Xeon), summing to 17 min.", "PBEsol+U single point, 2 runs (spin-polarised): 8 s (14 atoms, 16 k-points) and 29 s (28 atoms, 8 k-points) on 4 vCPUs (Intel Xeon).", "PBE0 relaxation, 2 runs (spin-polarised, 4 steps): 1.7 min (14 atoms, 4×4×4 k-mesh) and 9.3 min (28 atoms, 32 k-points) on 16 vCPUs (Intel Xeon).", "r²SCAN single point with band energies, 3 runs (28 atoms, 150 k-points, spin-polarised): from 55 s (bands at 65 k-points) to 2.1 min (bands at 35 k-points) on 16 vCPUs, summing to 4.8 min.", "Together these used 11 vCPU-hours."]}}